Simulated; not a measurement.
{"formula": "Ti6CoGe2", "space_group": "P-62m", "property": "a calculation that gave no result", "of": {"calculation": "magnetocrystalline anisotropy", "settings": {"functional": "r2SCAN", "self-consistent": false}}, "method": {"name": "magnetocrystalline anisotropy, for the crystal as relaxed in r²SCAN", "program": "dft"}, "notes": ["The remaining notes are on the crystal's structure and ground state.", "r²SCAN puts the magnetic metals Cr, Fe and Co too low in energy beside many of their compounds, so one that has been made can seem unstable, most of all where that element is among its competing phases."], "caution": "The crystal's structure or ground state is in some doubt; see the notes after the results.", "structure": {"cell": {"a": 7.142, "c": 3.185}, "sites": [["Ti", "3f", 0.4028, 0, 0], ["Ti", "3g", 0.7499, 0, 0.5], ["Co", "1a", 0, 0, 0], ["Ge", "2d", "1/3", "2/3", 0.5]], "relaxed_in": "r²SCAN", "starting_structure": "a guess, made by putting other elements into a known structure and scaling its cell"}, "ground_state": {"method": "r²SCAN", "program": "dft", "energy_above_hull_meV_per_atom": 23, "magnetic_order": "antiferromagnetic"}, "notes_on_the_results": {"notes": ["The anisotropy is not settled, since the spins' response to spin–orbit coupling could not be solved.", "The remaining notes are on the crystal's structure and ground state.", "DFT often gives a metal weak moments that the real one lacks, so this one's may not be real."]}, "run_times": {"this_calculation": ["r²SCAN single point with force-theorem magnetic anisotropy, stopped by an error (18 atoms, 147 k-points, spin-polarised): 2.3 min on 16 vCPUs (AMD EPYC)."]}}